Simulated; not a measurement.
{"formula": "Co2FeGa", "space_group": "Fm-3m", "property": "relaxed structure and ground state", "method": {"name": "revPBE", "program": "dft", "in_general": "The crystal is relaxed with density functional theory in a plane-wave PAW code, using revPBE, a GGA functional, with spin. DFT starts from a learned potential's guess (PET-MAD or PET-OMat) where that lies near the starting structure, and from the starting structure too where the guess goes far. A few collinear magnetic orders are tried wherever a moment survives, and the relaxation keeps the starting symmetry unless such an order lowers it. All this is at 0 K, for perfectly ordered crystals, without zero-point energy, spin–orbit coupling, a Hubbard U or long-range dispersion forces."}, "values": {"volume_Å3_per_atom": 11.92, "density_g_per_cm3": 8.48, "formation_energy_eV_per_atom": -0.219, "band_gap_eV": 0.0, "magnetic_order": "ferromagnetic", "net_spin_moment_μB_per_formula_unit": 5.04, "largest_atomic_spin_moment_μB": 2.81}, "structure": {"cell": {"a": 5.757}, "sites": [["Co", "8c", 0.25, 0.25, 0.25], ["Fe", "4a", 0, 0, 0], ["Ga", "4b", 0.5, 0.5, 0.5]], "relaxed_in": "revPBE", "starting_structure": "a measured one from the Crystallography Open Database", "before_relaxation": {"space_group": "Fm-3m", "cell": {"a": 5.737}, "sites": [["Co", "8c", 0.25, 0.25, 0.25], ["Fe", "4a", 0, 0, 0], ["Ga", "4b", 0.5, 0.5, 0.5]]}}, "measured": ["Measured at an unlisted temperature: a = 5.737 Å (Buschow et al., Journal of Magnetism and Magnetic Materials 38, 1, 1983; COD 1524168). The relaxed volume is 1.1% larger."], "notes_on_the_results": {"notes": ["Relaxed Co₂FeGa: space group Fm-3m, 4 atoms in the primitive cell, 11.92 Å³ per atom, 8.48 g/cm³", "Neighbours: Co has 4 Fe at 2.49 Å, 4 Ga at 2.49 Å and 6 Co at 2.88 Å. Fe has 8 Co at 2.49 Å and 6 Ga at 2.88 Å. Ga has 8 Co at 2.49 Å and 6 Fe at 2.88 Å.", "Formation energy: −0.219 eV per atom, from ferromagnetic hcp Co (space group P6_3/mmc), ferromagnetic bcc Fe (space group Im-3m) and α-Ga (space group Cmce).", "Magnetism: ferromagnetic, with a net moment of 5.04 μB per formula unit (μ₀M = 1.232 T). The moments within atomic spheres, whose radii are about 0.4 of each atom's shortest bond and so grow with it, are Co 1.23, Fe 2.81, Ga −0.05 μB.", "This is the lowest state found from nine collinear starts. On the structure relaxed from parallel spins, rougher runs with fewer k-points give the states these energies in meV per Co or Fe atom, by the share of pairs that are opposed: parallel, 0; 1/4 of Co–Fe at 2.49 Å and 1/3 of Co–Co at 2.88 Å, +120; 1/4 of Co–Fe at 2.49 Å and half of Co–Co at 2.88 Å, +142. With each relaxed and with the full k-points, the best other state of short period lies 139 meV per Co or Fe atom higher. An order that turns over less often, as with two layers up and two down, or unevenly, as with one spin in four, lies closer to parallel spins, at +120 meV per Co or Fe atom in the rougher runs, but isn't counted as the best other state. The list leaves out further states, from +170 up.", "Band gap (revPBE): none, so it is a metal. Its electrons could fill whole bands, but these overlap the next by at least 1.64 eV. The density of states at the Fermi level, averaged over about 0.1 eV, is 0.28 per eV per atom. Its spin polarisation is 57%, in favour of the majority spin. It isn't a half-metal: the minority spin has a gap of 0.10 eV, but the Fermi level lies 0.11 eV below it."]}, "run_times": {"this_calculation": ["revPBE single point, 9 runs: from 5 s (4 atoms, 6×6×6 k-mesh, spin-polarised) to 27 s (16 atoms, 216 k-points, spin-polarised, light settings) on 4 vCPUs (Intel Xeon), summing to 99 s.", "revPBE relaxation, 2 runs (4 atoms, spin-polarised): 8 s (9×9×9 k-mesh, 5 steps) and 15 s (16×16×16 k-mesh, 3 steps) on 4 vCPUs (Intel Xeon).", "revPBE relaxation (8 atoms, 500 k-points, spin-polarised, 6 steps): 7 s on 16 vCPUs (Intel Xeon).", "revPBE single point, 3 runs (spin-polarised, light settings): from 10 s to 21 s (both of those: 4 atoms, 9×9×9 k-mesh) on 4 vCPUs (Intel Xeon), summing to 47 s.", "revPBE single point with band energies, 2 runs (4 atoms, 16×16×16 k-mesh, spin-polarised): 9 s (bands at 5 k-points) and 16 s (bands at 145 k-points) on 4 vCPUs (Intel Xeon).", "Together these used 15 vCPU-minutes."]}}